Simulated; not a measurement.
{"formula": "BaLa2In2O7", "space_group": "P4_2/mnm", "property": "point defect", "of": {"defect": "interstitial H"}, "method": {"name": "HSE06 supercell at one k-point, with the atoms held where r²SCAN left them after a search in PBEsol, and corrected for its size", "program": "VASP 6.6.1, with our DFT code for the band gap and the permittivities, and pydefect 0.10.1 for the correction", "known_error": "Hydrogen's levels were 0.09 eV from measured ones on average in eight semiconductors, though in wide gaps it came out deep where a shallow state is also seen."}, "notes": ["Charges from +1 to −1 were calculated, in a supercell of 96 atoms whose images lie 8.4 Å apart. There, at one mean-value k-point, away from Γ, VASP relaxed eleven defect structures with PBEsol, and then, with r²SCAN, the best at each charge that the defect held. A relaxation stops, often at its first step in the second functional, once it is predicted to gain under 4 meV more in the first or 8 meV in the second, and that gain is counted. One that runs out of steps may have up to 50 meV left. The size correction (after Kumagai and Oba) uses a static permittivity of 22.", "Only its likeliest places were calculated, so a lower one may have been missed. Only the nearest neighbours are listed, so longer bonds may be left out.", "The remaining notes are on the crystal's structure and ground state.", "The gap in r²SCAN is typically 20 to 30% too narrow, by our tests."], "caution": "Some of these results are doubtful; see the notes after them.", "values": {"host_band_gap_eV": 4.08, "stable_charges": [1, -1], "transition_levels": [{"charges": "+1/-1", "above_valence_band_eV": 2.9, "below_conduction_band_eV": 1.18}]}, "structure": {"cell": {"a": 5.942, "c": 20.798}, "sites": [["Ba", "4f", 0.2421, 0.2421, 0], ["La", "8j", 0.2257, 0.2257, 0.1846], ["In", "8j", 0.2424, 0.2424, 0.3989], ["O", "4e", 0, 0, 0.0914], ["O", "4e", 0, 0, 0.3679], ["O", "4g", 0.2969, 0.7031, 0], ["O", "8h", 0, 0.5, 0.1131], ["O", "8j", 0.3136, 0.3136, 0.29]], "relaxed_in": "r²SCAN", "starting_structure": "a measured one from the Crystallography Open Database"}, "ground_state": {"method": "r²SCAN", "program": "our DFT code", "energy_above_hull_meV_per_atom": 0, "magnetic_order": "none"}, "notes_on_the_results": {"notes": ["VASP then ran HSE06 on three of the defect's structures and on the perfect cell, with the atoms held. Those are the states that were stable in r²SCAN or might become so, and the hybrid hasn't tested any other charge. The valence-band top is the perfect cell's highest level, moved by r²SCAN's step from its k-point to the true top, and the gap of 4.1 eV is HSE06's by our DFT code.", "As the Fermi level rises through the gap, the defect's charge goes from +1 to −1. (+1/−1) lies 2.90 eV above the valence-band top and 1.18 eV below the conduction-band bottom. It takes more than one electron at once (negative U), and there the charge 0 lies 1.17 eV higher by a hydrogen-like estimate.", "Counting from the valence-band top, the study from r²SCAN's energies, in the same gap, has (+1/−1) at 2.74 eV.", "At a charge of +1, it has 1 O at 0.98 Å. At a charge of −1, it has 4 La at 2.43 Å and 6 O at 2.61 to 2.79 Å.", "HSE06 often makes so wide a gap too narrow, by a few tenths of an eV or, in the widest, by over 2 eV, so levels may lie further from one edge or both than is given, and one just inside the true gap may be missed."]}, "run_times": {"this_property": ["Our DFT code, r²SCAN single point (48 atoms, 16 k-points): 24 s on 4 vCPUs (AMD EPYC).", "Our DFT code, HSE06 single point with band energies (48 atoms, 16 k-points, bands at 1 k-point): 5.1 min on 32 vCPUs (AMD EPYC).", "Our DFT code, r²SCAN single point with band energies (48 atoms, 36 k-points, bands at 4 k-points): 16 s on 16 vCPUs (AMD EPYC).", "Our DFT code, r²SCAN DFPT Γ-point phonons, permittivity and Born charges with their ground state (48 atoms, 16 k-points, further k-points of its own for the field's response): 3.8 min on 16 vCPUs (AMD EPYC).", "pydefect, finite-size charge corrections, 16 runs: 2 to 5 s each on 4 vCPUs, summing to 40 s.", "Its runs, timed or not, include those on the perfect crystal, and the semilocal search for the defect's structures."]}}